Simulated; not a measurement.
{"series": "H₂O splitting across the bonds of amorphous As₂Se₃", "what_changes": "the bond", "about": "These values are gathered from the members' own records, and the series may have further members that aren't given here. A pair of members is compared in the methods that have both. The methods disagree on it if two put it in opposite orders, each by more than any stated margin, and it's otherwise too close to tell if one is within that margin. Signs are counted likewise. A percentage is null where the mean size is within the margin. Agreement between methods doesn't show that they're right.", "quantities": [{"quantity": "the lowest top over the free gas, in eV", "methods_and_checks": ["Plane-wave PAW DFT in VASP 6.6.1, at Γ, in periodic amorphous cells with no surface, which a learned potential quenched or annealed and DFT relaxed. The learned potential PET-MAD searched the bonds, and r²SCAN+rVV10 repeated a few. The other methods are single points at its structures. A molecule H–Y splits across a bond M–X, to give M–Y and X–H. It reacts, with no second one to help it, and energies have no zero-point term. A top is a path's highest saddle, and its barrier counts from the lowest minimum found before it, inside the film. A lowest value is among the few bonds that DFT repeated, and a typical one is a mean over about three near the potential's median. Energies over the free gas include the strain of making room in a cell of fixed volume, which a surface would spare, and which can outweigh the bonds' own energies in a dense film or for a large molecule. At a metal, Y usually ends among several cations, of which M is only one and needn't be the nearest, so a film's different bonds can give much the same products. In a silicate X may have no second Si, so that the reaction there cuts no bridge between two Si. These reactions missed our thin check against measurements: the lowest energies of reaction were about 1.1 eV (530%) too low, the measured ones lay between our lowest and typical ones, and one of three orders was wrong. In small molecules all four functionals put such tops about 0.2 eV (15%) under CCSD(T)'s, so their agreement doesn't bound the error. A typical value is also unsure by about 0.2 eV (11 to 27%), from the choice of bonds. In films with a metal, a harder search moved values by up to 0.4 eV (about half their size), and a large molecule's typical ones by far more."], "members": [{"member": "As–As", "r²SCAN+rVV10": 1.08, "r²SCAN": 1.28, "rev-vdW-DF2": 0.93, "PBE0-D3(BJ)": 1.29}, {"member": "As–Se", "note": "Of the 5 bonds studied, the molecule falls apart with no barrier once it's put there at 1. The lowest start with no barrier lies about 0.6 eV over the free gas, in r²SCAN+rVV10. With the gas taken from the path's start, the film relaxes to a form 0.15 eV over its first, so energies over the bare film may be too high by as much, and the barrier off by as much.", "r²SCAN+rVV10": 0.48, "r²SCAN": 0.68, "rev-vdW-DF2": 0.55, "PBE0-D3(BJ)": 0.54}, {"member": "Se–Se", "r²SCAN+rVV10": 1.15, "r²SCAN": 1.34, "rev-vdW-DF2": 1.08, "PBE0-D3(BJ)": 1.22}], "agreement": {"margin": 0.1, "all methods": {"on_each_member's_sign": {"agree": 3, "disagree": 0}, "on_each_pair's_order": {"agree": 2, "disagree": 0, "too_close_to_tell": 1}}, "r²SCAN against r²SCAN+rVV10": {"on_each_member's_sign": {"agree": 3, "disagree": 0}, "on_each_pair's_order": {"agree": 2, "disagree": 0, "too_close_to_tell": 1}, "mean_difference": 0.197, "mean_absolute_difference_as_percent_of_the_mean_size": 21.8, "mean_absolute_difference_in_changes_between_members_as_percent_of_their_mean_size": 1.5}, "rev-vdW-DF2 against r²SCAN+rVV10": {"on_each_member's_sign": {"agree": 3, "disagree": 0}, "on_each_pair's_order": {"agree": 2, "disagree": 0, "too_close_to_tell": 1}, "mean_difference": -0.05, "mean_absolute_difference_as_percent_of_the_mean_size": 10.7, "mean_absolute_difference_in_changes_between_members_as_percent_of_their_mean_size": 32.8}, "PBE0-D3(BJ) against r²SCAN+rVV10": {"on_each_member's_sign": {"agree": 3, "disagree": 0}, "on_each_pair's_order": {"agree": 2, "disagree": 0, "too_close_to_tell": 1}, "mean_difference": 0.113, "mean_absolute_difference_as_percent_of_the_mean_size": 12.5, "mean_absolute_difference_in_changes_between_members_as_percent_of_their_mean_size": 22.4}}}, {"quantity": "the barrier at the bond with the lowest top, in eV", "methods_and_checks": ["Plane-wave PAW DFT in VASP 6.6.1, at Γ, in periodic amorphous cells with no surface, which a learned potential quenched or annealed and DFT relaxed. The learned potential PET-MAD searched the bonds, and r²SCAN+rVV10 repeated a few. The other methods are single points at its structures. A molecule H–Y splits across a bond M–X, to give M–Y and X–H. It reacts, with no second one to help it, and energies have no zero-point term. A top is a path's highest saddle, and its barrier counts from the lowest minimum found before it, inside the film. A lowest value is among the few bonds that DFT repeated, and a typical one is a mean over about three near the potential's median. Energies over the free gas include the strain of making room in a cell of fixed volume, which a surface would spare, and which can outweigh the bonds' own energies in a dense film or for a large molecule. At a metal, Y usually ends among several cations, of which M is only one and needn't be the nearest, so a film's different bonds can give much the same products. In a silicate X may have no second Si, so that the reaction there cuts no bridge between two Si. These reactions missed our thin check against measurements: the lowest energies of reaction were about 1.1 eV (530%) too low, the measured ones lay between our lowest and typical ones, and one of three orders was wrong. In small molecules all four functionals put such tops about 0.2 eV (15%) under CCSD(T)'s, so their agreement doesn't bound the error. A typical value is also unsure by about 0.2 eV (11 to 27%), from the choice of bonds. In films with a metal, a harder search moved values by up to 0.4 eV (about half their size), and a large molecule's typical ones by far more."], "members": [{"member": "As–As", "r²SCAN+rVV10": 1.44, "r²SCAN": 1.44, "rev-vdW-DF2": 1.26, "PBE0-D3(BJ)": 1.62}, {"member": "As–Se", "note": "Of the 5 bonds studied, the molecule falls apart with no barrier once it's put there at 1. With the gas taken from the path's start, the film relaxes to a form 0.15 eV over its first, so energies over the bare film may be too high by as much, and the barrier off by as much.", "r²SCAN+rVV10": 0.65, "r²SCAN": 0.64, "rev-vdW-DF2": 0.71, "PBE0-D3(BJ)": 0.71}, {"member": "Se–Se", "r²SCAN+rVV10": 1.38, "r²SCAN": 1.37, "rev-vdW-DF2": 1.33, "PBE0-D3(BJ)": 1.4}], "agreement": {"margin": 0.1, "all methods": {"on_each_member's_sign": {"agree": 3, "disagree": 0}, "on_each_pair's_order": {"agree": 2, "disagree": 0, "too_close_to_tell": 1}}, "r²SCAN against r²SCAN+rVV10": {"on_each_member's_sign": {"agree": 3, "disagree": 0}, "on_each_pair's_order": {"agree": 2, "disagree": 0, "too_close_to_tell": 1}, "mean_difference": -0.00667, "mean_absolute_difference_as_percent_of_the_mean_size": 0.6, "mean_absolute_difference_in_changes_between_members_as_percent_of_their_mean_size": 1.3}, "rev-vdW-DF2 against r²SCAN+rVV10": {"on_each_member's_sign": {"agree": 3, "disagree": 0}, "on_each_pair's_order": {"agree": 2, "disagree": 0, "too_close_to_tell": 1}, "mean_difference": -0.0567, "mean_absolute_difference_as_percent_of_the_mean_size": 8.4, "mean_absolute_difference_in_changes_between_members_as_percent_of_their_mean_size": 30.4}, "PBE0-D3(BJ) against r²SCAN+rVV10": {"on_each_member's_sign": {"agree": 3, "disagree": 0}, "on_each_pair's_order": {"agree": 2, "disagree": 0, "too_close_to_tell": 1}, "mean_difference": 0.0867, "mean_absolute_difference_as_percent_of_the_mean_size": 7.5, "mean_absolute_difference_in_changes_between_members_as_percent_of_their_mean_size": 20.3}}}, {"quantity": "the lowest energy of reaction, in eV", "methods_and_checks": ["Plane-wave PAW DFT in VASP 6.6.1, at Γ, in periodic amorphous cells with no surface, which a learned potential quenched or annealed and DFT relaxed. The learned potential PET-MAD searched the bonds, and r²SCAN+rVV10 repeated a few. The other methods are single points at its structures. A molecule H–Y splits across a bond M–X, to give M–Y and X–H. It reacts, with no second one to help it, and energies have no zero-point term. A top is a path's highest saddle, and its barrier counts from the lowest minimum found before it, inside the film. A lowest value is among the few bonds that DFT repeated, and a typical one is a mean over about three near the potential's median. Energies over the free gas include the strain of making room in a cell of fixed volume, which a surface would spare, and which can outweigh the bonds' own energies in a dense film or for a large molecule. At a metal, Y usually ends among several cations, of which M is only one and needn't be the nearest, so a film's different bonds can give much the same products. In a silicate X may have no second Si, so that the reaction there cuts no bridge between two Si. These reactions missed our thin check against measurements: the lowest energies of reaction were about 1.1 eV (530%) too low, the measured ones lay between our lowest and typical ones, and one of three orders was wrong. In small molecules all four functionals put such tops about 0.2 eV (15%) under CCSD(T)'s, so their agreement doesn't bound the error. A typical value is also unsure by about 0.2 eV (11 to 27%), from the choice of bonds. In films with a metal, a harder search moved values by up to 0.4 eV (about half their size), and a large molecule's typical ones by far more."], "members": [{"member": "As–As", "r²SCAN+rVV10": 0.28, "r²SCAN": 0.48, "rev-vdW-DF2": 0.38, "PBE0-D3(BJ)": 0.36}, {"member": "As–Se", "note": "With the gas taken from the path's start, the film relaxes to a form 0.15 eV over its first, so energies over the bare film may be too high by as much, and the barrier off by as much.", "r²SCAN+rVV10": 0.23, "r²SCAN": 0.41, "rev-vdW-DF2": 0.31, "PBE0-D3(BJ)": 0.22}, {"member": "Se–Se", "note": "A rearrangement of the film's own is taken out of it.", "r²SCAN+rVV10": 0.77, "r²SCAN": 0.97, "rev-vdW-DF2": 0.81, "PBE0-D3(BJ)": 0.81}], "agreement": {"margin": 0.1, "all methods": {"on_each_member's_sign": {"agree": 3, "disagree": 0}, "on_each_pair's_order": {"agree": 2, "disagree": 0, "too_close_to_tell": 1}}, "r²SCAN against r²SCAN+rVV10": {"on_each_member's_sign": {"agree": 3, "disagree": 0}, "on_each_pair's_order": {"agree": 2, "disagree": 0, "too_close_to_tell": 1}, "mean_difference": 0.193, "mean_absolute_difference_as_percent_of_the_mean_size": 45.3, "mean_absolute_difference_in_changes_between_members_as_percent_of_their_mean_size": 3.7}, "rev-vdW-DF2 against r²SCAN+rVV10": {"on_each_member's_sign": {"agree": 3, "disagree": 0}, "on_each_pair's_order": {"agree": 2, "disagree": 0, "too_close_to_tell": 1}, "mean_difference": 0.0733, "mean_absolute_difference_as_percent_of_the_mean_size": 17.2, "mean_absolute_difference_in_changes_between_members_as_percent_of_their_mean_size": 11.1}, "PBE0-D3(BJ) against r²SCAN+rVV10": {"on_each_member's_sign": {"agree": 3, "disagree": 0}, "on_each_pair's_order": {"agree": 2, "disagree": 0, "too_close_to_tell": 1}, "mean_difference": 0.0367, "mean_absolute_difference_as_percent_of_the_mean_size": 10.2, "mean_absolute_difference_in_changes_between_members_as_percent_of_their_mean_size": 16.7}}}, {"quantity": "a typical top over the free gas, in eV", "methods_and_checks": ["Plane-wave PAW DFT in VASP 6.6.1, at Γ, in periodic amorphous cells with no surface, which a learned potential quenched or annealed and DFT relaxed. The learned potential PET-MAD searched the bonds, and r²SCAN+rVV10 repeated a few. The other methods are single points at its structures. A molecule H–Y splits across a bond M–X, to give M–Y and X–H. It reacts, with no second one to help it, and energies have no zero-point term. A top is a path's highest saddle, and its barrier counts from the lowest minimum found before it, inside the film. A lowest value is among the few bonds that DFT repeated, and a typical one is a mean over about three near the potential's median. Energies over the free gas include the strain of making room in a cell of fixed volume, which a surface would spare, and which can outweigh the bonds' own energies in a dense film or for a large molecule. At a metal, Y usually ends among several cations, of which M is only one and needn't be the nearest, so a film's different bonds can give much the same products. In a silicate X may have no second Si, so that the reaction there cuts no bridge between two Si. These reactions missed our thin check against measurements: the lowest energies of reaction were about 1.1 eV (530%) too low, the measured ones lay between our lowest and typical ones, and one of three orders was wrong. In small molecules all four functionals put such tops about 0.2 eV (15%) under CCSD(T)'s, so their agreement doesn't bound the error. A typical value is also unsure by about 0.2 eV (11 to 27%), from the choice of bonds. In films with a metal, a harder search moved values by up to 0.4 eV (about half their size), and a large molecule's typical ones by far more."], "members": [{"member": "As–As", "note": "It's over 3 bonds. The potential found a path of this reaction's own at only 19 of 32 random bonds. M and X stay bonded at 1 of them. A doubt at one of them: The path's stretches weren't all joined by saddles' own descents, so it may have a further hump.", "r²SCAN+rVV10": 1.85, "r²SCAN": 2.06, "rev-vdW-DF2": 1.73, "PBE0-D3(BJ)": 2.02}, {"member": "As–Se", "note": "It's over 3 bonds. M and X stay bonded at 1 of them.", "r²SCAN+rVV10": 1.24, "r²SCAN": 1.46, "rev-vdW-DF2": 1.2, "PBE0-D3(BJ)": 1.35}, {"member": "Se–Se", "note": "It's over 3 bonds. The potential found a path of this reaction's own at only 15 of 32 random bonds.", "r²SCAN+rVV10": 1.66, "r²SCAN": 1.87, "rev-vdW-DF2": 1.49, "PBE0-D3(BJ)": 1.83}], "agreement": {"margin": 0.1, "all methods": {"on_each_member's_sign": {"agree": 3, "disagree": 0}, "on_each_pair's_order": {"agree": 3, "disagree": 0}}, "r²SCAN against r²SCAN+rVV10": {"on_each_member's_sign": {"agree": 3, "disagree": 0}, "on_each_pair's_order": {"agree": 3, "disagree": 0}, "mean_difference": 0.213, "mean_absolute_difference_as_percent_of_the_mean_size": 13.5, "mean_absolute_difference_in_changes_between_members_as_percent_of_their_mean_size": 1.6}, "rev-vdW-DF2 against r²SCAN+rVV10": {"on_each_member's_sign": {"agree": 3, "disagree": 0}, "on_each_pair's_order": {"agree": 3, "disagree": 0}, "mean_difference": -0.11, "mean_absolute_difference_as_percent_of_the_mean_size": 6.9, "mean_absolute_difference_in_changes_between_members_as_percent_of_their_mean_size": 21.3}, "PBE0-D3(BJ) against r²SCAN+rVV10": {"on_each_member's_sign": {"agree": 3, "disagree": 0}, "on_each_pair's_order": {"agree": 3, "disagree": 0}, "mean_difference": 0.15, "mean_absolute_difference_as_percent_of_the_mean_size": 9.5, "mean_absolute_difference_in_changes_between_members_as_percent_of_their_mean_size": 9.8}}}, {"quantity": "a typical barrier, in eV", "methods_and_checks": ["Plane-wave PAW DFT in VASP 6.6.1, at Γ, in periodic amorphous cells with no surface, which a learned potential quenched or annealed and DFT relaxed. The learned potential PET-MAD searched the bonds, and r²SCAN+rVV10 repeated a few. The other methods are single points at its structures. A molecule H–Y splits across a bond M–X, to give M–Y and X–H. It reacts, with no second one to help it, and energies have no zero-point term. A top is a path's highest saddle, and its barrier counts from the lowest minimum found before it, inside the film. A lowest value is among the few bonds that DFT repeated, and a typical one is a mean over about three near the potential's median. Energies over the free gas include the strain of making room in a cell of fixed volume, which a surface would spare, and which can outweigh the bonds' own energies in a dense film or for a large molecule. At a metal, Y usually ends among several cations, of which M is only one and needn't be the nearest, so a film's different bonds can give much the same products. In a silicate X may have no second Si, so that the reaction there cuts no bridge between two Si. These reactions missed our thin check against measurements: the lowest energies of reaction were about 1.1 eV (530%) too low, the measured ones lay between our lowest and typical ones, and one of three orders was wrong. In small molecules all four functionals put such tops about 0.2 eV (15%) under CCSD(T)'s, so their agreement doesn't bound the error. A typical value is also unsure by about 0.2 eV (11 to 27%), from the choice of bonds. In films with a metal, a harder search moved values by up to 0.4 eV (about half their size), and a large molecule's typical ones by far more."], "members": [{"member": "As–As", "note": "It's over 3 bonds. The potential found a path of this reaction's own at only 19 of 32 random bonds. M and X stay bonded at 1 of them. A doubt at one of them: The path's stretches weren't all joined by saddles' own descents, so it may have a further hump.", "r²SCAN+rVV10": 2.31, "r²SCAN": 2.33, "rev-vdW-DF2": 2.14, "PBE0-D3(BJ)": 2.45}, {"member": "As–Se", "note": "It's over 3 bonds. M and X stay bonded at 1 of them.", "r²SCAN+rVV10": 1.5, "r²SCAN": 1.52, "rev-vdW-DF2": 1.43, "PBE0-D3(BJ)": 1.57}, {"member": "Se–Se", "note": "It's over 3 bonds. The potential found a path of this reaction's own at only 15 of 32 random bonds.", "r²SCAN+rVV10": 2.07, "r²SCAN": 2.09, "rev-vdW-DF2": 1.87, "PBE0-D3(BJ)": 2.22}], "agreement": {"margin": 0.1, "all methods": {"on_each_member's_sign": {"agree": 3, "disagree": 0}, "on_each_pair's_order": {"agree": 3, "disagree": 0}}, "r²SCAN against r²SCAN+rVV10": {"on_each_member's_sign": {"agree": 3, "disagree": 0}, "on_each_pair's_order": {"agree": 3, "disagree": 0}, "mean_difference": 0.02, "mean_absolute_difference_as_percent_of_the_mean_size": 1.0, "mean_absolute_difference_in_changes_between_members_as_percent_of_their_mean_size": 0.0}, "rev-vdW-DF2 against r²SCAN+rVV10": {"on_each_member's_sign": {"agree": 3, "disagree": 0}, "on_each_pair's_order": {"agree": 3, "disagree": 0}, "mean_difference": -0.147, "mean_absolute_difference_as_percent_of_the_mean_size": 7.5, "mean_absolute_difference_in_changes_between_members_as_percent_of_their_mean_size": 16.0}, "PBE0-D3(BJ) against r²SCAN+rVV10": {"on_each_member's_sign": {"agree": 3, "disagree": 0}, "on_each_pair's_order": {"agree": 3, "disagree": 0}, "mean_difference": 0.12, "mean_absolute_difference_as_percent_of_the_mean_size": 6.1, "mean_absolute_difference_in_changes_between_members_as_percent_of_their_mean_size": 9.9}}}, {"quantity": "a typical energy of reaction, in eV", "methods_and_checks": ["Plane-wave PAW DFT in VASP 6.6.1, at Γ, in periodic amorphous cells with no surface, which a learned potential quenched or annealed and DFT relaxed. The learned potential PET-MAD searched the bonds, and r²SCAN+rVV10 repeated a few. The other methods are single points at its structures. A molecule H–Y splits across a bond M–X, to give M–Y and X–H. It reacts, with no second one to help it, and energies have no zero-point term. A top is a path's highest saddle, and its barrier counts from the lowest minimum found before it, inside the film. A lowest value is among the few bonds that DFT repeated, and a typical one is a mean over about three near the potential's median. Energies over the free gas include the strain of making room in a cell of fixed volume, which a surface would spare, and which can outweigh the bonds' own energies in a dense film or for a large molecule. At a metal, Y usually ends among several cations, of which M is only one and needn't be the nearest, so a film's different bonds can give much the same products. In a silicate X may have no second Si, so that the reaction there cuts no bridge between two Si. These reactions missed our thin check against measurements: the lowest energies of reaction were about 1.1 eV (530%) too low, the measured ones lay between our lowest and typical ones, and one of three orders was wrong. In small molecules all four functionals put such tops about 0.2 eV (15%) under CCSD(T)'s, so their agreement doesn't bound the error. A typical value is also unsure by about 0.2 eV (11 to 27%), from the choice of bonds. In films with a metal, a harder search moved values by up to 0.4 eV (about half their size), and a large molecule's typical ones by far more."], "members": [{"member": "As–As", "note": "It's over 3 bonds. The potential found a path of this reaction's own at only 19 of 32 random bonds. M and X stay bonded at 1 of them.", "r²SCAN+rVV10": 0.9, "r²SCAN": 1.11, "rev-vdW-DF2": 0.86, "PBE0-D3(BJ)": 1.01}, {"member": "As–Se", "note": "It's over 3 bonds. M and X stay bonded at 1 of them.", "r²SCAN+rVV10": 0.71, "r²SCAN": 0.91, "rev-vdW-DF2": 0.74, "PBE0-D3(BJ)": 0.77}, {"member": "Se–Se", "note": "It's over 3 bonds. The potential found a path of this reaction's own at only 15 of 32 random bonds.", "r²SCAN+rVV10": 1.1, "r²SCAN": 1.31, "rev-vdW-DF2": 1.07, "PBE0-D3(BJ)": 1.16}], "agreement": {"margin": 0.1, "all methods": {"on_each_member's_sign": {"agree": 3, "disagree": 0}, "on_each_pair's_order": {"agree": 3, "disagree": 0}}, "r²SCAN against r²SCAN+rVV10": {"on_each_member's_sign": {"agree": 3, "disagree": 0}, "on_each_pair's_order": {"agree": 3, "disagree": 0}, "mean_difference": 0.207, "mean_absolute_difference_as_percent_of_the_mean_size": 22.9, "mean_absolute_difference_in_changes_between_members_as_percent_of_their_mean_size": 2.6}, "rev-vdW-DF2 against r²SCAN+rVV10": {"on_each_member's_sign": {"agree": 3, "disagree": 0}, "on_each_pair's_order": {"agree": 3, "disagree": 0}, "mean_difference": -0.0133, "mean_absolute_difference_as_percent_of_the_mean_size": 3.7, "mean_absolute_difference_in_changes_between_members_as_percent_of_their_mean_size": 17.9}, "PBE0-D3(BJ) against r²SCAN+rVV10": {"on_each_member's_sign": {"agree": 3, "disagree": 0}, "on_each_pair's_order": {"agree": 3, "disagree": 0}, "mean_difference": 0.0767, "mean_absolute_difference_as_percent_of_the_mean_size": 8.5, "mean_absolute_difference_in_changes_between_members_as_percent_of_their_mean_size": 12.8}}}]}